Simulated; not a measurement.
{"formula": "FeIr3", "space_group": "Pm-3m", "property": "Bader charges", "method": {"name": "r²SCAN, with Bader's analysis of the density", "program": "our DFT code", "known_error": "In our tests on over 100 crystals, our DFT code's and VASP's mean charges of an element differed by 0.01 e in the median, and by about 0.3 e at most, in perchlorates, where our DFT code's match a calculation with all the electrons."}, "notes": ["A Bader charge is not an oxidation state: in a salt it's usually smaller, and in an alloy it also counts how the atoms share the space.", "Our own script averages the atoms' charges, and gives any maximum of the density on a bond between two like atoms of a non-metal or metalloid to those atoms.", "Electrons between the atoms, as in an electride, count as an atom's unless the density has a maximum there.", "The values leave out spin–orbit coupling.", "The remaining notes are on the crystal's structure and ground state.", "A real form can lie above another if it is made at high pressure or temperature. DFT can also misrank two forms, as r²SCAN puts rutile above anatase, and hcp Co above bcc.", "r²SCAN puts the magnetic metals Cr, Fe and Co too low in energy beside many of their compounds, so one that has been made can seem unstable, most of all where that element is among its competing phases.", "r²SCAN can give a metal moments that are too large, or that the real one lacks, and can choose the wrong order."], "caution": "The crystal's structure or ground state is in some doubt; see the notes after the results.", "structure": {"cell": {"a": 3.806}, "sites": [["Fe", "1a", 0, 0, 0], ["Ir", "3c", 0, 0.5, 0.5]], "relaxed_in": "r²SCAN", "starting_structure": "a calculated one from the Materials Project"}, "values": {"mean_charges_e": {"Fe": 0.91, "Ir": -0.3}, "mean_basin_volumes_Å3": {"Fe": 9.0, "Ir": 15.4}}, "ground_state": {"method": "r²SCAN", "program": "our DFT code", "energy_above_hull_meV_per_atom": 31, "magnetic_order": "antiferromagnetic"}, "notes_on_the_results": {"notes": ["The remaining notes are on the crystal's structure and ground state.", "Another structure of this formula, one from the Materials Project in space group I4/mmm, lies 16 meV per atom below the crystal.", "In its magnetic order, a distortion strains the crystal by up to 0.6%, which is averaged out in the structure that is given."]}, "run_times": {"this_property": ["Our DFT code, r²SCAN single point with Bader charges (8 atoms, 810 k-points, spin-polarised): 27 s on 4 vCPUs (AMD EPYC)."]}}